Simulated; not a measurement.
{"formula": "Ag2O3", "space_group": "Fdd2", "property": "surface energy and band edges", "of": {"face": "(0 1 0)", "termination": "O, with Ag at 0.46 Å beneath it as cut"}, "method": {"name": "r²SCAN on a slab, with HSE06 for the band edges that are marked so", "program": "dft", "known_error": "In our tests on ten faces, ionisation energies were on average 0.4 eV off in HSE06 and 0.8 in r²SCAN, and up to 1.1 and 1.7 too low (MgO), and seven faces' affinities 0.3 and 0.4 eV off on average, and up to 0.9 and 1.2; the surface energy is untested."}, "notes": ["The band edges are the crystal's own, and leave out the face's states in the gap.", "The cut breaks 10.3 Ag–O (2.03 Å) bonds per nm², for the two new faces together.", "The slab is bare and stoichiometric. A learned potential (PET-OMat) chose its cut and starting positions, from which r²SCAN relaxed it, with its middle held. A reconstruction may have been missed.", "The remaining notes are on the crystal's structure and ground state.", "In our tests on oxides and fluorides of Cu or Ag that is beyond divalent, the gap in r²SCAN was typically 45 to 65% narrower than HSE06's, which may itself be too wide."], "caution": "Some of these results are doubtful; see the notes after them.", "structure": {"cell": {"a": 10.497, "b": 12.904, "c": 3.694}, "sites": [["Ag", "16b", 0.1175, 0.2035, 0], ["O", "8a", 0, 0, 0.0864], ["O", "16b", 0.0173, 0.3323, 0.1198]], "relaxed_in": "r²SCAN", "starting_structure": "a measured one from the Crystallography Open Database", "slab": {"atoms": 30, "thickness_A": 19.4, "surface_cell": {"a": 3.69, "b": 5.56, "gamma": 109.4}}}, "values": {"surface_energy_J_per_m2": 1.25, "ionisation_energy_eV": 6.82, "electron_affinity_eV": 6.11, "ionisation_energy_hse06_eV": 7.56, "electron_affinity_hse06_eV": 5.81, "gap_at_face_eV": 0.44, "empty_surface_states_below_conduction_bottom_eV": 0.27, "tensile_surface_stress_averaged_over_directions_N_per_m": 1.2, "outer_atoms_move_out_from_slab_middle_A": {"O": -0.07}}, "ground_state": {"method": "r²SCAN", "program": "dft", "energy_above_hull_meV_per_atom": 86, "magnetic_order": "none"}, "notes_on_the_results": {"notes": ["Another cut of this face, which the learned potential puts about as low or lower, wasn't calculated to the end or failed a check."]}, "run_times": {"this_property": ["The learned potential PET-OMat, first guess at the structure, which DFT may not use (10 atoms): 11 s on 4 vCPUs (AMD EPYC).", "The learned potential PET-OMat, screening and relaxations of candidate slabs, 3 runs (at most 128 atoms): from 76 s (1 face) to 6.5 min (13 faces) on 16 vCPUs (AMD EPYC), summing to 10 min.", "r²SCAN single point, 19 runs: from 19 s (20 atoms, 140 k-points) to 32 min (80 atoms, 72 k-points, cell with vacuum) on 16 vCPUs, summing to 2.3 h.", "r²SCAN single point, 5 runs: from 41 s (10 atoms, 288 k-points) to 2.4 min (20 atoms, 48 k-points, cell with vacuum) on 4 vCPUs, summing to 6.7 min.", "r²SCAN single point (120 atoms, 45 k-points, cell with vacuum): 14 min on 32 vCPUs (AMD EPYC).", "r²SCAN relaxation in a fixed cell, 7 runs (cell with vacuum): from 62 s (20 atoms, 24 k-points, 5 steps) to 54 min (80 atoms, 30 k-points, 10 steps) on 16 vCPUs, summing to 98 min.", "r²SCAN single point with band energies, 3 runs (cell with vacuum): from 98 s (30 atoms, 48 k-points, bands at 46 k-points) to 34 min (80 atoms, 72 k-points, bands at 20 k-points) on 16 vCPUs (AMD EPYC), summing to 40 min.", "r²SCAN single point with band energies (10 atoms, 192 k-points, bands at 1 k-point): 17 s on 4 vCPUs (AMD EPYC).", "HSE06 single point with band energies (10 atoms, 192 k-points, bands at 5 k-points): 2.1 min on 16 vCPUs (AMD EPYC).", "HSE06 single point, 3 runs (cell with vacuum): from 1.8 min (20 atoms, 15 k-points) to 51 min (60 atoms, 9 k-points) on 16 vCPUs (AMD EPYC), summing to 59 min.", "Together these used 100 vCPU-hours.", "These runs were for 6 cuts of its faces together."]}}